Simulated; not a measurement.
{"formula": "ZnGeP2", "space_group": "I-42d", "property": "point defect", "of": {"defect": "Ge vacancy"}, "method": {"name": "r²SCAN supercell at one k-point, searched from several starting structures in PBEsol, corrected for its size, and set against HSE06's band edges", "program": "VASP 6.6.1, with our DFT code for the band edges and the permittivity, and pydefect 0.10.1 for the correction", "known_error": "This sort of defect wasn't checked systematically, but donors' levels deeper than 0.1 eV were 0.4 eV from measured ones on average, and anion vacancies' 0.6 eV; formation energies were 0.5 eV off for Schottky and Frenkel pairs, nearly all in halides, and a like calculation of neutral oxygen vacancies was 0.8 eV off."}, "notes": ["Charges from +2 to −4 were calculated, in a supercell of 48 atoms whose images lie 10.1 Å apart. There, at one mean-value k-point, away from Γ, VASP relaxed 43 defect structures with PBEsol, and then, with r²SCAN, the best at each charge that the defect held. A relaxation stops, often at its first step in the second functional, once it is predicted to gain under 4 meV more in the first or 8 meV in the second, and that gain is counted. One that runs out of steps may have up to 50 meV left. The size correction (after Kumagai and Oba) uses a static permittivity of 12.1 to 12.4 by axis.", "The remaining notes are on the crystal's structure and ground state.", "The gap in r²SCAN is typically 20 to 30% too narrow, by our tests."], "caution": "Some of these results are doubtful; see the notes after them.", "structure": {"cell": {"a": 5.446, "c": 10.73}, "sites": [["Zn", "4a", 0, 0, 0], ["Ge", "4b", 0, 0, 0.5], ["P", "8d", 0.2542, 0.25, 0.125]], "relaxed_in": "r²SCAN", "starting_structure": "a measured one from the Crystallography Open Database"}, "values": {"host_band_gap_eV": 1.89, "stable_charges": [2, 1, 0, -3, -4], "further_charges_may_be_stable": true, "transition_levels": [{"charges": "+2/+1", "above_valence_band_eV": 0.23, "below_conduction_band_eV": 1.66}, {"charges": "+1/0", "above_valence_band_eV": 0.34, "below_conduction_band_eV": 1.55}, {"charges": "0/-3", "above_valence_band_eV": 1.66, "below_conduction_band_eV": 0.23}, {"charges": "-3/-4", "above_valence_band_eV": 1.81, "below_conduction_band_eV": 0.08}], "formation_energy_with_fermi_level_at_valence_band_top_eV": {"+2": 1.42, "+1": 1.64, "0": 1.98, "-1": 4.03, "-2": 5.32, "-3": 6.97, "-4": 8.79}, "formation_energy_with_fermi_level_in_mid_gap_eV": 1.98, "growth_for_these_energies": {"favours_the_defect": "most", "chemical_potentials_from_elements_at_0_K_eV": {"Ge": -0.17}, "in_equilibrium_with": ["solid ZnP₂ from the Materials Project"]}, "opposite_growth": {"chemical_potentials_from_elements_at_0_K_eV": {"Ge": 0.0}, "in_equilibrium_with": ["elemental Ge"], "adds_to_formation_energy_eV": 0.17}, "unpaired_electrons": {"+2": 0, "+1": 1, "0": 0, "-3": 1, "-4": 0}, "capture_of_a_carrier": {"charge_before": 1, "captures": "electron", "zero_phonon_line_eV": 1.55, "relaxation_energy_eV": 0.35, "mean_phonon_energy_meV": 25, "huang_rhys_factor": 13.8, "classical_barrier_to_nonradiative_capture_eV": 1.04, "emission_peak_if_radiative_eV": 1.2, "emission_width_at_300_K_eV": 0.33}}, "ground_state": {"method": "r²SCAN", "program": "our DFT code", "energy_above_hull_meV_per_atom": 0, "magnetic_order": "none"}, "notes_on_the_results": {"notes": ["Aligned by the mean electrostatic potential, HSE06's valence-band top lies 0.29 eV below r²SCAN's, and its conduction-band bottom 0.16 eV above r²SCAN's, whose gap is 1.45 eV with the supercell's settings. Unless it is said below, a deep level stays put while those edges move, so its depth changes by that edge's shift.", "The level (0/−3) takes more than one electron at once (negative U), and there the charge −1 lies 0.38 eV higher and −2 lies 0.01 eV higher.", "At a charge of −4, its 4 nearest P (at first 2.33 Å away) move about 0.2 Å inwards. At a charge of −3, with one unpaired electron and 58% of the atoms' spin on two P, its 4 nearest P (at first 2.33 Å away) move about 0.2 Å inwards. At a charge of 0, one P atom nearby moves 2.3 Å, into the empty site, and then has 3 P at 2.22 to 2.25 Å. At a charge of +1, with one unpaired electron and 38% of the atoms' spin on one Ge, one P atom nearby moves 2.3 Å, into the empty site, and then has 3 P at 2.23 Å. At a charge of +2, one P atom nearby moves 2.2 Å, into the empty site, and then has 3 P at 2.22 to 2.24 Å.", "At a charge of −2 it or the atoms near it can rearrange, but the best such structure that was found misses being stable by 0.01 eV where it comes nearest: one P atom nearby moves 1.7 Å towards the site, and then has 2 P at 2.25 Å and 1 Zn at 2.49 Å.", "At a charge of +1 the defect can capture an electron from the conduction-band bottom, which frees 1.55 eV. The atoms then move, by 2.9 amu^½ Å in mass-weighted distance, and give 0.35 eV to phonons, so the emission peaks at 1.20 eV. Of that relaxation, 0.02 eV is the correction for the cell's size, mostly for the ions' polarisation beyond it. The motion and its forces are only those within the cell. By the forces that set off that motion, the phonons' mean energy is 25 meV, and so the Huang–Rhys factor is 14. That makes the band 0.22 eV wide at half its height in the cold, and 0.33 eV at 300 K. The two states' parabolas cross 1.0 eV up, which is the classical barrier to capture without light. Any error in HSE06's gap passes into these energies. Stiff modes rule the phonons' mean energy, so the Huang–Rhys factor is a lower bound. In our tests in GaN, this method's emission peaks were 0.15 to 0.9 eV too low.", "At a charge of −2 or above, the vacancy's holes can bond the anions around it in many ways. So further starting structures brought those anions together, or moved one towards the empty site. The most promising new structures, if any, were also relaxed in r²SCAN, and count where it finds them clearly lower. A still lower one isn't ruled out. That near the valence-band top, and at so high a charge, (+2/+1) may not lie in the gap at all, given the error of the correction for the cell's size. That near the conduction-band bottom, and at so high a charge, (0/−3) and (−3/−4) may not lie in the gap at all, given the error of the correction for the cell's size.", "With the Fermi level at the conduction-band bottom, Zn on Ge's site and a distant vacancy of Zn together cost 2.3 eV less, so there this vacancy may turn into such a pair.", "The size correction reaches 3.3 eV, so the energy at a charge of −3 and −4 is less sure. The level (+2/+1) lies inside r²SCAN's own valence band, and would leave the gap if it moved with that edge to HSE06's. The level (−3/−4) lies inside r²SCAN's own conduction band, and would leave the gap if it moved with that edge to HSE06's. The charge +1 is stable by only 0.06 eV, which is within this method's error, so it may not be stable at all. At a charge of 0, +1 and +2 it has in effect become P on Ge's site beside a vacancy of P. No barrier to that change was calculated, so a plain vacancy may persist, with other levels. Only the nearest neighbours are listed, so longer bonds may be left out.", "The remaining notes are on the crystal's structure and ground state.", "Learned potentials relaxed some other structures of this formula and put them higher, and DFT didn't calculate them, so one may still be lower."]}, "run_times": {"this_property": ["Our DFT code, r²SCAN single point (8 atoms, 75 k-points): 6 s on 4 vCPUs (AMD EPYC).", "Our DFT code, HSE06 single point with band energies (8 atoms, 5×5×5 k-mesh, bands at 3 k-points): 47 s on 16 vCPUs (AMD EPYC).", "Our DFT code, r²SCAN single point with band energies (8 atoms, 147 k-points, bands at 4 k-points): 7 s on 4 vCPUs (AMD EPYC).", "Our DFT code, r²SCAN DFPT Γ-point phonons, permittivity and Born charges with their ground state (8 atoms, 5×5×5 k-mesh, 7×7×7 k-mesh for the density and further k-points of its own for the field's response): 41 s on 16 vCPUs (AMD EPYC).", "pydefect, finite-size charge corrections, 42 runs: 2 to 3 s each on 4 vCPUs (Intel Xeon), summing to 85 s.", "Its runs, timed or not, include those on the perfect crystal, and any on an element, but not those behind its hull of competing phases."]}}